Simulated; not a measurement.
{"formula": "CsLiGeSe3", "space_group": "C2/m", "property": "point defect", "of": {"defect": "Ge vacancy"}, "method": {"name": "r²SCAN+rVV10 supercell at one k-point, searched from several starting structures in PBEsol, corrected for its size, and set against HSE06's band edges", "program": "VASP 6.6.1, with our DFT code for the band edges and the permittivity, and pydefect 0.10.1 for the correction"}, "notes": ["Charges from +2 to −4 were calculated, in a supercell of 48 atoms whose images lie 11.0 Å apart. There, at one mean-value k-point, away from Γ, VASP relaxed 19 defect structures with PBEsol, and then, with r²SCAN+rVV10, the best at each charge that the defect held. A relaxation stops, often at its first step in the second functional, once it is predicted to gain under 4 meV more in the first or 8 meV in the second, and that gain is counted. One that runs out of steps may have up to 50 meV left. The size correction (after Kumagai and Oba) uses a static permittivity of 4.5 to 7.8 by axis.", "The remaining notes are on the crystal's structure and ground state.", "The gap in r²SCAN+rVV10 is typically 20 to 30% too narrow, by our tests."], "caution": "Some of these results are doubtful; see the notes after them.", "values": {"stable_charges": null, "transition_levels": null, "formation_energy_with_fermi_level_at_valence_band_top_eV": null, "formation_energy_with_fermi_level_in_mid_gap_eV": null}, "structure": {"cell": {"a": 9.083, "b": 10.361, "c": 9.023, "beta": 105.31}, "sites": [["Cs", "4i", 0.2328, 0, 0.6465], ["Li", "4g", 0, 0.2929, 0], ["Ge", "4i", 0.1717, 0, 0.1934], ["Se", "4i", 0.3535, 0, 0.0644], ["Se", "8j", 0.0806, 0.1853, 0.2655]], "relaxed_in": "r²SCAN+rVV10", "starting_structure": "a calculated one from the Alexandria database"}, "ground_state": {"method": "r²SCAN+rVV10", "program": "our DFT code", "energy_above_hull_meV_per_atom": 122, "magnetic_order": "none"}, "notes_on_the_results": {"notes": ["The band edges are HSE06's, by our DFT code, 2.7 eV apart. Aligned by the mean electrostatic potential, HSE06's valence-band top lies 0.33 eV below r²SCAN+rVV10's, and its conduction-band bottom 0.27 eV above r²SCAN+rVV10's, whose gap is 2.10 eV with the supercell's settings. Unless it is said below, a deep level stays put while those edges move, so its depth changes by that edge's shift.", "The defect's levels aren't settled, since at a charge of +2 and −4 the whole cell rearranged. Started from the same rearrangement, the perfect supercell falls by 1.58 eV in PBEsol, so at the search's rough settings the crystal itself isn't stable.", "The study goes on without counting those runs of the defect, so none of the numbers below is settled. That leaves no calculated state at a charge of +2 and −4, though one there may be stable. It may lie far lower, so any formation energy below may be far too high, and any charge beyond those that were calculated is a guess. As the Fermi level rises through the gap, the defect's charge goes from +1 to 0, then −2. (+1/0) lies 0.51 eV above the valence-band top and 2.20 eV below the conduction-band bottom. (0/−2) isn't settled: at a charge of −1, the search for a trapped hole found only one that has at most a quarter of its orbital on any one atom, and whose depth this method can't give. Such a carrier can still be a small polaron that one atom shares with its neighbours. By r²SCAN or r²SCAN+rVV10, with the self-interaction taken out, most that we examined had over two thirds of their orbital on seven atoms. Whatever that state's energy, the charges 0 and −2 cross 1.66 eV above the valence-band top and 1.05 eV below the conduction-band bottom. The charge of 0 may not be stable at all, since the state at a charge of −1 may lie lower.", "At a charge of −2, one Se atom nearby moves 2.2 Å, into the empty site, and then has 2 Se at 2.35 to 2.39 Å and 1 Ge at 2.63 Å. At a charge of 0, one Se atom nearby moves 2.2 Å, into the empty site, and then has 2 Se at 2.35 Å and 1 Ge at 2.63 Å. At a charge of +1, with one unpaired electron and 86% of the atoms' spin on three Se, one Se atom nearby moves 2.3 Å, into the empty site, and then has 2 Se at 2.29 Å.", "Formation energy, not settled: 0.31 eV with the Fermi level in mid-gap (−0.20 eV at the valence-band top and −1.78 eV at the conduction-band bottom), under the conditions of growth that favour the defect most, with a chemical potential, counted from the element at 0 K, of −0.87 eV for Ge, in equilibrium with solid Cs₂GeSe₃ from the Materials Project, solid Cs₂Ge₂Se₅ from OQMD and solid Cs₂GeSe₄ from the Materials Project. Under the conditions that favour it least, it costs 0.77 eV more. Where the energy is below zero, the defect would form until it had moved the Fermi level. These energies put the crystal 122 meV per atom above its competing phases of other formulas, so it is taken as level with them, which narrows the chemical potentials' range or fixes them.", "At a charge of +1 the defect can capture an electron from the conduction-band bottom, which frees 2.20 eV. Its luminescence isn't settled, since its levels aren't, so these numbers are only for information. The atoms then move, by 6.2 amu^½ Å in mass-weighted distance, and give 0.61 eV to phonons, so the emission peaks at 1.59 eV. Of that relaxation, 0.15 eV is the correction for the cell's size, mostly for the ions' polarisation beyond it. The motion and its forces are only those within the cell. By the forces that set off that motion, the phonons' mean energy is 22 meV, and so the Huang–Rhys factor is 28. That makes the band 0.27 eV wide at half its height in the cold, and 0.43 eV at 300 K. The two states' parabolas cross 1.0 eV up, which is the classical barrier to capture without light. Any error in HSE06's gap passes into these energies.", "At a charge of +2, 0, −2 and −4 at least one starting structure didn't settle, or rearranged the whole cell, and is left out. At a charge of −2 or above, the vacancy's holes can bond the anions around it in many ways. So further starting structures brought those anions together, or moved one towards the empty site. The most promising new structures, if any, were also relaxed in r²SCAN+rVV10, and count where it finds them clearly lower. A still lower one isn't ruled out.", "These further numbers aren't settled. States at a charge of +2 and −4 aren't counted, since the whole cell rearranged. A state at a charge of −1 isn't counted, since a carrier might trap itself more deeply. If they are counted, then by r²SCAN+rVV10's own states, at +2, +1, 0, −1, −2 and −4, (+2/0) lies 1.28 eV below the conduction-band bottom, the metastable (−1/−2) lies 1.20 eV below the conduction-band bottom and (−2/−4) lies 0.75 eV below the conduction-band bottom. A rearranged cell's energy may include the 1.58 eV that the perfect supercell gains too. The formation energy in mid-gap is then 0.15 eV, under the conditions of growth that favour the defect most. At a charge of −1 the search for a trapped hole found one that is bound by 1.55 eV, but only 16% of it lies on its leading atom.", "At a charge of −2 and 0 it has in effect become Se on Ge's site beside a vacancy of Se. No barrier to that change was calculated, so a plain vacancy may persist, with other levels. Only the nearest neighbours are listed, so longer bonds may be left out."], "on_the_method": {"known_error": "This sort of defect wasn't checked systematically, but donors' levels deeper than 0.1 eV were 0.4 eV from measured ones on average, and anion vacancies' 0.6 eV; formation energies were 0.5 eV off for Schottky and Frenkel pairs, nearly all in halides, and a like calculation of neutral oxygen vacancies was 0.8 eV off."}}, "run_times": {"this_property": ["Our DFT code, r²SCAN single point, 2 runs (12 atoms): 31 s (30 k-points) and 44 s (96 k-points) on 4 vCPUs (Intel Xeon).", "Our DFT code, r²SCAN single point with band energies (12 atoms, 30 k-points, bands at 44 k-points): 13 s on 16 vCPUs (Intel Xeon).", "Our DFT code, r²SCAN single point with band energies, 3 runs (12 atoms): from 20 s (30 k-points, bands at 11 k-points) to 31 s (50 k-points, bands at 4 k-points) on 4 vCPUs (Intel Xeon), summing to 73 s.", "Our DFT code, HSE06 single point with band energies (12 atoms, 30 k-points, bands at 4 k-points): 3.9 min on 16 vCPUs (Intel Xeon).", "Our DFT code, r²SCAN DFPT Γ-point phonons, permittivity and Born charges with their ground state (12 atoms, 45 k-points, further k-points of its own for the field's response): 76 s on 16 vCPUs (Intel Xeon).", "pydefect, finite-size charge corrections, 30 runs: 2 to 3 s each on 4 vCPUs, summing to 66 s.", "Its runs, timed or not, include those on the perfect crystal, and any on an element, but not those behind its hull of competing phases."]}}